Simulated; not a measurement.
{"formula": "BaCu13", "space_group": "Fm-3c", "property": "phonon spectrum", "method": {"name": "harmonic phonons by finite displacements in r²SCAN", "program": "The DFT code for the forces and phonopy 4.13 for the interpolation, with our own scripts for the force constants and sums", "known_error": "In our tests on crystals that r²SCAN makes metals without moments, the entropy at 298 K was typically 2% from the measured one and at worst 13% too low (13 crystals), the highest optical frequency at Γ, without any longitudinal shift, typically 4% and at worst 14% (14), and the zone's boundary wasn't tested."}, "notes": ["The force constants are from frozen waves at 3 distinct wavevectors, on a superlattice that is at least 16 Å across.", "The electrons are smeared by 0.15 eV, which weakens any anomaly that comes from the Fermi surface.", "The sums over the modes are given whether or not the crystal survives to each temperature, and leave out anharmonicity, thermal expansion and the electrons' part.", "The k-points can move a metal's low modes far: in our tests a denser mesh raised one by half in one metal, and made a large imaginary one real in another.", "An instability that the Fermi surface causes between the calculated wavevectors could be missed, as could a weak one to a uniform strain.", "The Debye temperature is that of a Debye spectrum with the same mean frequency, and can lie far from the usual one, which rests on the sound waves.", "The dispersion's lines are in the reciprocal axes of the conventional cell, and run from Γ up to the wave that doubles the primitive cell. A point with * is interpolated, which is least sure for the lowest branches, and can make a real mode imaginary."], "structure": {"cell": {"a": 11.605}, "sites": [["Ba", "8a", 0.25, 0.25, 0.25], ["Cu", "8b", 0, 0, 0], ["Cu", "96i", 0, 0.1142, 0.1792]], "relaxed_in": "r²SCAN", "starting_structure": "a calculated one from the Materials Project"}, "values": {"has_imaginary_modes": false, "highest_frequency_cm-1": 255, "optical_frequencies_at_gamma_cm-1": [90, 90, 90, 95, 95, 95, 101, 101, 101, 105, 105, 105, 109, 109, 113, 113, 120, 120, 120, 120, 120, 120, 120, 123, 123, 123, 130, 130, 130, 146, 146, 147, 147, 147, 148, 148, 149, 151, 151, 151, 151, 151, 151, 157, 157, 157, 160, 160, 160, 173, 173, 173, 180, 180, 181, 181, 181, 183, 184, 193, 193, 193, 196, 196, 196, 201, 212, 219, 219, 219, 221, 221, 221, 239, 239, 254, 254, 254, 254, 254, 254], "frequencies_at_zone_boundary_cm-1": {"X": [55, 55, 67, 74, 74, 82, 83, 83, 85, 96, 99, 101, 101, 106, 106, 110, 110, 111, 114, 116, 119, 119, 121, 122, 123, 126, 126, 126, 126, 131, 137, 138, 138, 139, 141, 142, 146, 146, 146, 146, 148, 148, 150, 150, 150, 159, 159, 164, 164, 164, 165, 167, 169, 170, 170, 171, 172, 178, 179, 179, 181, 182, 182, 189, 196, 196, 198, 206, 206, 206, 206, 221, 228, 228, 228, 231, 236, 239, 252, 252, 252, 254, 255, 255], "L": [57, 57, 57, 57, 85, 85, 95, 95, 95, 95, 96, 96, 105, 105, 105, 105, 108, 108, 116, 116, 117, 117, 117, 117, 125, 125, 125, 125, 131, 131, 137, 137, 140, 140, 140, 140, 146, 146, 146, 146, 148, 148, 148, 148, 156, 156, 163, 163, 163, 163, 163, 163, 173, 173, 174, 174, 174, 174, 177, 177, 188, 188, 188, 188, 189, 189, 206, 206, 206, 206, 210, 210, 227, 227, 233, 233, 233, 233, 253, 253, 254, 254, 254, 254]}, "dispersion_cm-1": {"(ζ, 0, 0)": {"ζ = 0": [0, 0, 0, 90, 90, 90, 95, 95, 95, 101, 101, 101, 105, 105, 105, 109, 109, 113, 113, 120, 120, 120, 120, 120, 120, 120, 123, 123, 123, 130, 130, 130, 146, 146, 147, 147, 147, 147, 147, 149, 151, 151, 151, 151, 151, 151, 157, 157, 157, 160, 160, 160, 173, 173, 173, 180, 180, 181, 181, 181, 183, 184, 193, 193, 193, 195, 195, 195, 201, 212, 219, 219, 219, 221, 221, 221, 239, 239, 254, 254, 254, 254, 254, 254], "ζ = 1/2*": [33, 33, 64, 84, 84, 84, 87, 89, 90, 90, 99, 99, 99, 104, 111, 111, 112, 114, 114, 116, 117, 117, 119, 120, 124, 124, 124, 126, 126, 134, 134, 135, 140, 142, 144, 145, 145, 147, 148, 148, 148, 149, 150, 150, 151, 156, 158, 158, 162, 164, 165, 165, 169, 171, 171, 178, 178, 178, 179, 179, 179, 184, 185, 194, 194, 196, 197, 201, 201, 211, 211, 220, 221, 227, 227, 227, 237, 238, 253, 253, 253, 255, 255, 255], "ζ = 1": [55, 55, 67, 74, 74, 82, 83, 83, 85, 96, 99, 101, 101, 106, 106, 110, 110, 111, 114, 116, 119, 119, 121, 122, 123, 126, 126, 126, 126, 131, 137, 138, 138, 139, 141, 142, 146, 146, 146, 146, 148, 148, 150, 150, 150, 159, 159, 164, 164, 164, 165, 167, 169, 170, 170, 171, 172, 178, 179, 179, 181, 182, 182, 189, 196, 196, 198, 206, 206, 206, 206, 221, 228, 228, 228, 231, 236, 239, 252, 252, 252, 254, 255, 255]}, "(ζ, ζ, 0)": {"ζ = 0": [0, 0, 0, 90, 90, 90, 95, 95, 95, 101, 101, 101, 105, 105, 105, 109, 109, 113, 113, 120, 120, 120, 120, 120, 120, 120, 123, 123, 123, 130, 130, 130, 146, 146, 147, 147, 147, 147, 147, 149, 151, 151, 151, 151, 151, 151, 157, 157, 157, 160, 160, 160, 173, 173, 173, 180, 180, 181, 181, 181, 183, 184, 193, 193, 193, 195, 195, 195, 201, 212, 219, 219, 219, 221, 221, 221, 239, 239, 254, 254, 254, 254, 254, 254], "ζ = 1/2*": [45, 47, 75, 75, 76, 80, 85, 87, 92, 93, 97, 99, 103, 106, 106, 109, 110, 113, 116, 116, 116, 117, 118, 122, 122, 124, 126, 128, 131, 134, 136, 137, 137, 138, 139, 142, 143, 146, 146, 147, 147, 148, 149, 149, 154, 156, 160, 160, 162, 165, 165, 167, 171, 172, 172, 172, 173, 174, 175, 180, 182, 187, 189, 190, 193, 195, 200, 202, 206, 209, 210, 215, 225, 228, 229, 232, 235, 236, 253, 253, 253, 254, 254, 255], "ζ = 1": [55, 55, 67, 74, 74, 82, 83, 83, 85, 96, 99, 101, 101, 106, 106, 110, 110, 111, 114, 116, 119, 119, 121, 122, 123, 126, 126, 126, 126, 131, 137, 138, 138, 139, 141, 142, 146, 146, 146, 146, 148, 148, 150, 150, 150, 159, 159, 164, 164, 164, 165, 167, 169, 170, 170, 171, 172, 178, 179, 179, 181, 182, 182, 189, 196, 196, 198, 206, 206, 206, 206, 221, 228, 228, 228, 231, 236, 239, 252, 252, 252, 254, 255, 255]}, "(ζ, ζ, ζ)": {"ζ = 0": [0, 0, 0, 90, 90, 90, 95, 95, 95, 101, 101, 101, 105, 105, 105, 109, 109, 113, 113, 120, 120, 120, 120, 120, 120, 120, 123, 123, 123, 130, 130, 130, 146, 146, 147, 147, 147, 147, 147, 149, 151, 151, 151, 151, 151, 151, 157, 157, 157, 160, 160, 160, 173, 173, 173, 180, 180, 181, 181, 181, 183, 184, 193, 193, 193, 195, 195, 195, 201, 212, 219, 219, 219, 221, 221, 221, 239, 239, 254, 254, 254, 254, 254, 254], "ζ = 1/4*": [29, 29, 55, 81, 81, 90, 90, 93, 93, 98, 98, 101, 102, 102, 102, 112, 112, 113, 116, 116, 117, 119, 119, 120, 120, 124, 124, 126, 127, 133, 133, 134, 142, 142, 143, 143, 146, 146, 148, 148, 150, 150, 150, 150, 150, 153, 159, 160, 160, 162, 162, 167, 171, 174, 174, 175, 177, 177, 180, 181, 181, 182, 189, 192, 193, 193, 199, 199, 203, 213, 213, 217, 220, 225, 227, 227, 237, 237, 253, 254, 254, 254, 254, 254], "ζ = 1/2": [57, 57, 57, 57, 85, 85, 95, 95, 95, 95, 96, 96, 105, 105, 105, 105, 108, 108, 116, 116, 117, 117, 117, 117, 125, 125, 125, 125, 131, 131, 137, 137, 140, 140, 140, 140, 146, 146, 146, 146, 148, 148, 148, 148, 156, 156, 163, 163, 163, 163, 163, 163, 173, 173, 174, 174, 174, 174, 177, 177, 188, 188, 188, 188, 189, 189, 206, 206, 206, 206, 210, 210, 227, 227, 233, 233, 233, 233, 253, 253, 254, 254, 254, 254]}}, "density_of_states": {"bin_width_cm-1": 20, "percent_of_modes": [0, 1, 2, 3, 8, 13, 13, 15, 15, 8, 6, 7, 7]}, "mean_frequency_cm-1": 155, "mean_frequency_by_element_cm-1": {"Ba": 97, "Cu": 160}, "debye_temperature_of_the_mean_frequency_K": 298, "widest_gap_cm-1": 13, "branch_groups": [{"branches": 78, "range_cm-1": [0, 239], "kinetic_energy_percent": {"Cu": 92}}, {"branches": 6, "range_cm-1": [252, 255], "kinetic_energy_percent": {"Cu": 100}}], "zero_point_energy_meV_per_atom": 28.9, "vibrational_free_energy_meV_per_atom": {"50 K": 28, "100 K": 25, "200 K": 5, "298 K": -25, "600 K": -162, "1000 K": -403}, "vibrational_entropy_J_per_K_mol_atoms": {"50 K": 3.0, "100 K": 11.3, "200 K": 25.1, "298 K": 34.3, "600 K": 51.3, "1000 K": 64.0}, "isochoric_heat_capacity_J_per_K_mol_atoms": {"50 K": 7.2, "100 K": 16.7, "200 K": 22.3, "298 K": 23.7, "600 K": 24.6, "1000 K": 24.8}, "isochoric_specific_heat_at_298_K_J_per_g_K": 0.344, "mean_on_site_force_constant_N_per_m": {"Ba": 81, "Cu": 105}, "rms_displacement_along_one_axis_at_298_K_Å": {"Ba": 0.085, "Cu": 0.086}, "rms_displacement_along_one_axis_at_0_K_Å": {"Ba": 0.037, "Cu": 0.044}}, "measured": ["Measured: Debye temperature 307 K (cubic NaZn13 type, calorimetric, low-temperature specific heat)."], "ground_state": {"method": "r²SCAN", "program": "dft", "energy_above_hull_meV_per_atom": 0, "magnetic_order": "none"}, "notes_on_the_results": {"notes": ["The zone's boundary is listed only where a wave doubles the cell. The softest mode there has 100% of its kinetic energy on Cu, and moves the atoms mostly across the wavevector. Cu moves furthest."]}, "run_times": {"this_property": ["r²SCAN single point (28 atoms, 6×6×6 k-mesh): 73 s on 4 vCPUs (Intel Xeon).", "r²SCAN single point, 20 runs: from 1.9 min (28 atoms, 6×6×6 k-mesh) to 19 min (56 atoms, 108 k-points) on 16 vCPUs, summing to 3.2 h.", "phonopy, phonon spectrum and thermal properties from given force constants (28 atoms): 2 s on 4 vCPUs (AMD EPYC).", "phonopy, phonon density of states from given force constants (28 atoms): 2 s on 4 vCPUs (AMD EPYC).", "phonopy, phonon dispersion from given force constants (28 atoms): 1 s on 4 vCPUs (AMD EPYC).", "Together these used 52 vCPU-hours."]}}